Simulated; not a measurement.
{"formula": "Rb2LiFeAs2", "space_group": "Ibam", "property": "magnetic ground state among collinear orders", "method": {"name": "r²SCAN+rVV10", "program": "dft", "known_error": "On insulators without a U in our tests, it told rightly whether a magnet has a net moment or is an antiferromagnet in 124 of 135, missed measured ordered moments by 0.4 μB on average, and gave an order to 9 of 22 that really have none. Its competing phases and elements may have used any of our builds. Put on one zero, their energies agreed within 0.13 meV per atom in nine of ten, but about one magnetic run in fifty ended in another state."}, "notes": ["The moments are spins alone, and a site's is that within a sphere whose radius is about 0.4 of its atom's shortest bond.", "r²SCAN's large moments can open a gap in a chalcogenide or pnictide of Fe, Co or Ni that is really a metal, as FeSe is, though a real gap may also be over twice as wide."], "caution": "Some of these results are doubtful; see the notes after them.", "values": {"magnetic_order": "antiferromagnetic", "kind_of_order_is_decided_in_this_method": true, "net_moment_μB_per_formula_unit": 0.0, "site_moments_μB": {"Fe": [3.3, -3.3]}, "list_of_orders": [{"order": "the ground state's order (spins opposed in all of the Fe–Fe pairs at 3.08 Å, all at 6.42 Å and half at 8.35 Å)", "energy_meV_per_magnetic_atom": -376}, {"order": "spins opposed in all of the Fe–Fe pairs at 3.08 Å, none at 6.42 Å and none at 8.35 Å", "energy_meV_per_magnetic_atom": -373}, {"order": "spins opposed in all of the Fe–Fe pairs at 3.08 Å, none at 6.42 Å and all at 8.35 Å", "energy_meV_per_magnetic_atom": -370}, {"order": "spins opposed in half of the Fe–Fe pairs at 3.08 Å, none at 6.42 Å and half at 8.35 Å", "energy_meV_per_magnetic_atom": -132}, {"order": "parallel spins", "energy_meV_per_magnetic_atom": 0}]}, "structure": {"cell": {"a": 6.346, "b": 15.608, "c": 6.177}, "sites": [["Rb", "8j", 0.2247, 0.175, 0], ["Li", "4a", 0, 0, 0.25], ["Fe", "4b", 0.5, 0, 0.25], ["As", "8j", 0.2193, 0.4162, 0]], "relaxed_in": "r²SCAN+rVV10", "starting_structure": "a calculated one from the Alexandria database"}, "ground_state": {"method": "r²SCAN+rVV10", "program": "dft", "energy_above_hull_meV_per_atom": 0}, "notes_on_the_results": {"notes": ["By their coarse meshes of k-points, the list's energies can be several meV off.", "The crystal's relaxation moved far from the starting structure.", "The crystal's strongest bonds, judged by their lengths, formed layers before its relaxation, and now form a three-dimensional network.", "Spins are opposed in all of the Fe–Fe pairs at 3.09 Å.", "This is the lowest state found from 15 collinear starts. The list's distances and energies, per Fe, are from rougher runs with fewer k-points, on the structure relaxed from parallel spins. With the two compared states relaxed and with the full k-points, this state lies 398 meV per Fe below parallel spins. The list leaves out further states, from −129 up. In the list, the state at 0 is a metal."]}}